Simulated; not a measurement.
{"formula": "CaH2Cl6", "space_group": "C2/c", "property": "electric field gradients and quadrupole couplings", "method": {"name": "r²SCAN+rVV10", "program": "dft", "known_error": "In our tests on 74 crystals, 83 quadrupole couplings of various elements lay typically 10% from the measured ones, and within 25% four times in five, though small ones can be far off."}, "notes": ["The gradients are for atoms at rest. Vzz is the tensor's principal value of largest size. A coupling is the size of eQVzz/h, for the isotope's tabulated quadrupole moment Q (Stone, IAEA, INDC(NDS)-0833, 2021). A site's number counts its element's sites in the structure's order.", "Our tests had no ²H.", "The remaining notes are on the crystal's structure and ground state.", "The gap of a halide in r²SCAN+rVV10 is typically 25 to 35% too narrow, by our tests."], "caution": "The crystal's structure or ground state is in some doubt; see the notes after the results.", "values": {"sites": {"Ca": {"Vzz_1e21_V_per_m2": -1.66, "asymmetry": 0.41, "isotope": "43Ca", "quadrupole_coupling_size_MHz": 1.64, "highest_NQR_line_MHz": 0.345}, "H": {"Vzz_1e21_V_per_m2": 1.98, "asymmetry": 0.03, "isotope": "2H", "quadrupole_coupling_size_MHz": 0.137, "highest_NQR_line_MHz": 0.103}, "Cl1": {"Vzz_1e21_V_per_m2": 54.8, "asymmetry": 0.0, "Vzz_axis": "towards a neighbouring Cl", "isotope": "35Cl", "quadrupole_coupling_size_MHz": 108, "highest_NQR_line_MHz": 54.1}, "Cl2": {"Vzz_1e21_V_per_m2": -3.67, "asymmetry": 0.6, "Vzz_axis": "at 84° to the line to its nearest atom, an H", "isotope": "35Cl", "quadrupole_coupling_size_MHz": 7.25, "highest_NQR_line_MHz": 3.83}, "Cl3": {"Vzz_1e21_V_per_m2": 27.1, "asymmetry": 0.18, "Vzz_axis": "towards a neighbouring H", "isotope": "35Cl", "quadrupole_coupling_size_MHz": 53.6, "highest_NQR_line_MHz": 26.9}}}, "structure": {"cell": {"a": 10.31, "b": 11.773, "c": 7.662, "beta": 104.02}, "sites": [["Ca", "4e", 0, 0.0571, 0.25], ["H", "8f", 0.2272, 0.2881, 0.2576], ["Cl", "8f", 0.0902, 0.4784, 0.481], ["Cl", "8f", 0.1387, 0.0912, 0.5942], ["Cl", "8f", 0.1393, 0.2339, 0.132]], "relaxed_in": "r²SCAN+rVV10", "starting_structure": "a calculated one from the Alexandria database"}, "ground_state": {"method": "r²SCAN+rVV10", "program": "dft", "energy_above_hull_meV_per_atom": 54, "magnetic_order": "none"}, "notes_on_the_results": {"notes": ["By Löwdin's projections, Cl1's p orbital along the axis of Vzz holds 1.07 electrons, and the two across it 1.99 each on average; Cl2's p orbital along the axis of Vzz holds 1.89 electrons, and the two across it 1.83 each on average; Cl3's p orbital along the axis of Vzz holds 1.42 electrons, and the two across it 1.95 each on average. These counts move charge from anions to cations, so they compare only between sites with like neighbours, and to about 0.03 electron. In our tests such counts followed large changes of a gradient, but not always those of about 10%.", "The remaining notes are on the crystal's structure and ground state.", "The crystal's relaxation moved far from the starting structure."]}, "run_times": {"this_property": ["r²SCAN+rVV10 single point with electric field gradients (18 atoms, 96 k-points): 10 s on 16 vCPUs (Intel Xeon).", "r²SCAN+rVV10 single point (18 atoms, 96 k-points): 6 s on 16 vCPUs (AMD EPYC).", "Together these used 4.3 vCPU-minutes."]}}